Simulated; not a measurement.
{"formula": "CoSb3", "space_group": "Im-3", "property": "relaxed structure and ground state", "method": {"name": "PBE+D3", "program": "dft", "in_general": "The crystal is relaxed with density functional theory in a plane-wave PAW code, using PBE+D3, with spin. That is PBE, a GGA functional, with the D3(BJ) correction for dispersion forces. DFT starts from a learned potential's guess (PET-MAD or PET-OMat) where that lies near the starting structure, and from the starting structure too where the guess goes far. A few collinear magnetic orders are tried wherever a moment survives, and the relaxation keeps the starting symmetry unless such an order lowers it. All this is at 0 K, for perfectly ordered crystals, without zero-point energy, spin–orbit coupling or a Hubbard U."}, "values": {"volume_Å3_per_atom": 22.8, "density_g_per_cm3": 7.72, "formation_energy_eV_per_atom": -0.209, "band_gap_eV": 0.26, "least_direct_gap_eV": 0.26, "magnetic_order": "none"}, "structure": {"cell": {"a": 9.002}, "sites": [["Co", "8c", 0.25, 0.25, 0.25], ["Sb", "24g", 0, 0.1591, 0.3336]], "relaxed_in": "PBE+D3", "starting_structure": "a measured one from the Crystallography Open Database", "before_relaxation": {"space_group": "Im-3", "cell": {"a": 9.035}, "sites": [["Co", "8c", 0.25, 0.25, 0.25], ["Sb", "24g", 0, 0.1602, 0.3351]]}}, "measured": ["Measured at an unlisted temperature: a = 9.035 Å (Acta Chemica Scandinavica A 28, 99, 1974; COD 9015513). The relaxed volume is 1.1% smaller. In the measured cell, the relaxed fractional coordinates put every atom within 0.02 Å of its measured place."], "notes_on_the_results": {"notes": ["Relaxed CoSb₃: space group Im-3, 16 atoms in the primitive cell, 22.80 Å³ per atom, 7.72 g/cm³", "Neighbours: Co has 6 Sb at 2.51 Å [octahedron, angles 86 to 94°]. Sb has 2 Co at 2.51 Å (127° apart) and 2 Sb at 2.86 and 3.00 Å.", "Formation energy: −0.209 eV per atom, from ferromagnetic hcp Co (space group P6_3/mmc) and rhombohedral Sb (space group R-3m).", "Magnetism: no moments survive from a start with parallel spins.", "Band gap (PBE+D3): 0.26 eV, direct, at Γ."]}, "run_times": {"this_calculation": ["PBE+D3 single point, 5 runs (16 atoms): from 3 s (32 k-points, light settings) to 22 s (32 k-points, spin-polarised, light settings) on 4 vCPUs, summing to 57 s.", "PBE+D3 relaxation (16 atoms, 4×4×4 k-mesh, 5 steps): 26 s on 4 vCPUs (AMD EPYC).", "PBE+D3 single point with band energies, 3 runs (16 atoms, 4×4×4 k-mesh): from 6 s (bands at 2 k-points) to 42 s (bands at 38 k-points) on 4 vCPUs, summing to 54 s.", "s-dftd3, D3 dispersion energies at several volumes (16 atoms): 2 s on 4 vCPUs (Intel Xeon).", "Together these used 9.3 vCPU-minutes."]}}